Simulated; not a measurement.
{"film": "amorphous In–Ga oxide (In:Ga = 1:5)", "defect": "one added H", "method": "Plane-wave PAW DFT in VASP 6.6.1, with the potentials In_d, Ga_d_GW, Zn, O and H, at 450 eV, in a periodic amorphous cell of about 72 metal atoms, made self-consistent at the one k-point (¼, ¼, ¼). Each run begins with a rough one in PBEsol, which in a charged cell gives a BRMIX warning, as it starts from neutral atoms. Every run is a single point at a structure that r²SCAN relaxed in our DFT code, in a cell that a learned potential had quenched. A defect's structure is a minimum from a search about one site. It needn't be the lowest there, nor its charge the stable one. The cell has one defect for about 100 O, and a uniform background cancels any charge. Its O are matched to the perfect film's by the least movement, which also names any vacant site, and a distance from the defect is from the nearest of that site and its H. r²SCAN and LAK are meta-GGAs, and HSE06 is a screened hybrid. A quadrupole coupling, as NMR sees it, is C_Q = eQV_zz/h, where V_zz is the largest principal value in size of the electric field gradient at the nucleus, with the atoms at rest and no spin. η is that tensor's asymmetry, from 0 to 1, and near 1 the sign of C_Q means little. Q is 2.85783 for ²H, −25.58 for ¹⁷O, 772 for ¹¹⁵In, 107 for ⁷¹Ga and 122 for ⁶⁷Zn, in mb (Pyykkö, Mol. Phys. 116, 1328, 2018), the last good to 8%. The cores are frozen, so their polarisation is left out. The atoms described are any H, any hydroxyl's O, the nearest metal to any H on metal and, where electrons are trapped, the nearby metal or pair of metals whose spheres gain most s electrons in r²SCAN. Beside an H, those must also match the metals that hold the electrons in our DFT code. If that leaves no O or no metal, the most changed one is added, which is that within 4 Å whose 1s level the defect moves most, up or down. In, Ga and Zn count as bonded to O within 2.65, 2.35 and 2.5 Å, and to H within 2.45, 2.2 and 2.25, and H to O within 1.3.", "film's_making": "The film is modelled by 8 cubic, periodic and stoichiometric cells of 180 atoms, with no surface and no hydrogen of their own. A learned potential cooled each from a melt, at 10 K/ps from 1,900 to 700 K, at no pressure. r²SCAN relaxed the cells to zero pressure, though a cube keeps a shear stress of about 1 GPa, and aged them: it put a vacancy (neutral, and +2) or a proton at each O, or a hydride beside each metal atom, relaxed, undid that and relaxed again, and kept any form that was over 0.04 eV lower with no O–O or metal–metal bond. A wider search can still find lower ones. A sputtered or ALD film isn't made so, and its structure may differ.", "known_errors": "Against PySCF's r²SCAN with all electrons in 11 small molecules, the gradients at In, Ga and Zn were on average 10 to 12% too small with the usual potentials, and 2 to 4% with semicore ones, which free the next s and p shells. With either they were about 4% too small at O, and 3% too large at H. In four cells of amorphous InGaZnO₄, semicore potentials raised In's by 10%, Ga's by 9% and Zn's by 4%. No value here is corrected for that. In five defects' cells with the usual potentials, a cutoff of 600 eV or four k-points moved an element's in r²SCAN by under 1% on average. No larger cell was tried, and no second code has repeated a film.", "lab_check": "Against seven measured couplings of Zn, Ga and O in crystalline oxides and hydroxides, r²SCAN's median miss was 20%, which misses our bar of 15%, LAK's 20% and HSE06's 18%. r²SCAN's were 20 to 26% too small at three Ga, 43% at the one Zn, and up to 17% too large at three O. With semicore potentials, which we tried afterwards, its median miss was 18%. We found none at In or H, or in a film.", "series": "Quadrupole couplings: added H atoms in amorphous In–Ga oxide (In:Ga = 1:5)", "cell": {"name": "cell 6, site 127", "atoms_with_no_defect": "In12 Ga60 O108", "side_Å": 13.13, "film's_density_g/cm³": 5.5}, "charge": "+1", "hydrogen_is": "a hydroxyl", "atoms_within_4_Å_of_the_defect_or_described_below,_by_their_numbers_in_this_cell,_xyz_in_Å": "H 180: 0.00 0.00 0.00; O 144: -0.74 -0.57 -0.46; O 138: 0.79 0.98 0.65; Ga 25: 0.31 2.19 -0.57; Ga 63: -0.17 -2.16 -1.28; In 7: -1.58 -1.45 1.36; Ga 71: 2.43 0.18 0.79; O 145: 2.39 -1.59 0.13; O 132: 1.51 1.60 -1.87; O 103: -0.67 -0.19 2.85; O 94: -1.44 2.56 -0.55; Ga 28: -2.72 1.24 -0.31; O 127: -0.44 -2.99 0.40; O 149: -2.77 0.47 1.35; O 128: 0.37 -1.07 -3.07; O 162: -3.12 0.02 -1.64; O 75: 2.41 0.32 2.64; O 112: -1.03 1.34 -3.25; In 6: -1.78 -0.63 -3.26; Ga 44: -2.08 0.95 3.00; Ga 67: 0.99 -0.46 3.66; O 104: 1.36 -3.11 -1.75; O 136: -1.72 -2.53 -2.30; O 73: 1.30 -2.24 2.84; Ga 41: 2.12 -2.92 1.40; In 2: 0.96 0.87 -3.73", "nuclei": [{"nucleus": "²H of atom 180", "is": "a hydroxyl's H", "neighbours_(and_how_many_O_each_metal_has)": "nearest O at 1.040 and 1.42 Å; its O has Ga at 1.87 Å (5 O), In at 2.19 Å (6 O)", "C_Q_MHz": {"r²SCAN": 0.117, "LAK": 0.111, "HSE06": 0.116}, "η": {"r²SCAN": 0.08, "LAK": 0.1, "HSE06": 0.09}}, {"nucleus": "¹⁷O of atom 144", "is": "a hydroxyl's O", "neighbours_(and_how_many_O_each_metal_has)": "Ga at 1.87 Å (5 O), In at 2.19 Å (6 O); H at 1.040 Å", "from_the_defect_Å": 1.04, "in_the_perfect_film": "Ga at 1.86 Å (5 O), Ga at 1.87 Å (4 O), In at 2.22 Å (6 O)", "moved_from_there_Å": 0.13, "in_the_perfect_film_in_r²SCAN": {"C_Q_MHz": 4.84, "η": 0.54}, "C_Q_MHz": {"r²SCAN": -3.17, "LAK": -3.28, "HSE06": -3.21}, "η": {"r²SCAN": 0.89, "LAK": 0.84, "HSE06": 0.9}}, {"nucleus": "⁷¹Ga of atom 25", "is": "the most changed metal within 4 Å", "neighbours": "O at 1.79, 1.79, 1.87 and 1.94 Å; nearest metal Ga at 2.69 Å", "from_the_defect_Å": 2.29, "in_the_perfect_film": "O at 1.77, 1.84, 1.86 and 1.87 Å; nearest metal Ga at 2.99 Å", "moved_from_there_Å": 1.0, "in_the_perfect_film_in_r²SCAN": {"C_Q_MHz": -15.0, "η": 0.57}, "C_Q_MHz": {"r²SCAN": 30.9, "LAK": 31.0, "HSE06": 31.9}, "η": {"r²SCAN": 0.56, "LAK": 0.56, "HSE06": 0.56}}], "other_atoms_within_4_Å": {"columns": "the atom (and its neighbours), its distance from the defect in Å, C_Q in MHz in the perfect film in r²SCAN, the same here in r²SCAN, LAK and HSE06, and η here in r²SCAN", "rows": ["O 138 (Ga2) 1.42 5.05 -4.93 -4.66 -5.09 0.51", "Ga 63 (5 O) 2.52 -16.0 15.2 15.2 15.7 0.97", "In 7 (6 O) 2.54 -119 72 70 76 0.84", "Ga 71 (4 O) 2.56 -19.9 -18.4 -18.4 -19.1 0.56", "O 145 (Ga3) 2.88 5.48 5.58 5.30 5.75 0.32", "O 132 (InGa2) 2.88 4.57 4.06 3.81 4.18 0.16", "O 103 (InGa2) 2.94 6.27 6.37 5.99 6.57 0.28", "O 94 (Ga3) 2.99 5.43 5.55 5.15 5.77 0.38", "Ga 28 (4 O) 3.00 17.3 17.3 17.3 17.9 0.15", "O 127 (InGa2) 3.05 4.40 4.05 3.73 4.26 0.46", "O 149 (InGa2) 3.12 -5.02 -5.08 -4.79 -5.23 0.67", "O 128 (In2Ga2) 3.27 3.93 3.87 3.61 4.06 0.30", "O 162 (InGa2) 3.52 6.32 6.23 5.88 6.38 0.16", "O 75 (Ga3) 3.59 4.82 5.11 4.83 5.25 0.05", "O 112 (In2Ga) 3.66 5.23 5.05 4.74 5.22 0.54", "In 6 (6 O) 3.76 180 165 165 174 0.38", "Ga 44 (4 O) 3.77 -19.2 -18.0 -18.0 -18.9 0.65", "Ga 67 (5 O) 3.82 -11.4 -11.9 -11.9 -12.3 0.18", "O 104 (Ga4) 3.82 -2.63 -2.83 -2.71 -2.92 0.18", "O 136 (InGa2) 3.82 5.51 5.45 5.06 5.68 0.76", "O 73 (InGa2) 3.85 4.76 4.86 4.46 5.09 0.55", "Ga 41 (4 O) 3.87 24.7 24.7 24.9 25.7 0.55", "In 2 (5 O) 3.95 330 294 290 307 0.23"]}, "run_times": ["r²SCAN ground state, with core levels and field gradients, in VASP, 2 runs (180 to 181 atoms): 546 to 748 s each on 16 vCPUs (Intel Xeon).", "LAK ground state, with core levels and field gradients, in VASP (181 atoms): 721 s on 16 vCPUs (Intel Xeon).", "HSE06 ground state, with core levels and field gradients, in VASP (181 atoms): 2,879 s on 16 vCPUs (Intel Xeon)."]}